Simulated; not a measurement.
{"material": "amorphous SiO₂/largely crystalline HfO₂ with an oxide layer of Gd", "family": "dipole layers between amorphous silica and largely crystalline hafnia", "design": {"dopant": "Gd", "codopant": null, "share": 50}, "added_cations_1e14_per_cm2": {"Gd": 7.26}, "method": "Learned potentials made this structure. NEP89 quenched the two films, and PET-MAD relaxed them, and then, with every mass set to 25 u, melted the middle of the stack at 5000 K, held it at 3200 K for 4.5 ps, cooled it to 1400 K in 9 ps and then to 100 K, and relaxed it. r²SCAN in VASP at 420 eV (PAW, Γ point, dipole correction) then relaxed it for up to 12 steps, towards 0.12 eV/Å. Atoms tagged 0 stayed where the potentials put them, and those tagged 2 moved as one body. A threshold shift is the vacuum step of a blank, which is the same stack with a layer of HfO₂, less this stack's. The learned potential is poor for open 4f shells, so it melted Y in place of Gd, and only the DFT relaxation tells the two apart. There Gd is trivalent, with its 4f electrons held in the core, so their levels are left out of the gap. Our DFT code has no PAW file of Eu, Gd or Yb with 4f in the core, so VASP calculated these cells. The undoped ones are our DFT code's.", "check_against_measurements": "This method missed its check: for six elements, differences between mean shifts were 0.32 V off, where 0.25 was allowed and predicting no change gives 0.44. That supports a large change's direction, and not its size. The other quantities are unchecked. Measured with Gd alone, in other stacks: about −0.35 V from a cap of unknown dose, though +0.11 V without the gate's silicon overlayer (Caraveo-Frescas et al., Applied Physics Letters, 2012).", "limits": "There is no silicon channel, gate metal or fixed charge, and the layer was put at the interface by hand. The potentials have no explicit long-range electrostatics. PET-MAD's energies favour large dipoles more than r²SCAN's do, so it probably exaggerates differences between layers. The slab's free faces can set its gap. The melt's height is fixed by an assumed volume for each oxide, which the added thickness mostly repeats.", "note": "This is one small glass. Its step scatters from glass to glass by 0.6 to 1.2 V, depending on the layer, so only the mean of many is a prediction. A state's shares are of its weight inside VASP's PAW spheres, and another division would give other shares.", "zero_of_the_shifts": "The blank only adds HfO₂ to HfO₂, which should shift nothing, yet its vacuum step lies 0.26 ± 0.05 V from that of the stack with no layer, for an unknown cause. So the zero of these shifts is unsure by about that much, and those from the blank were mostly more negative than the measured ones.", "threshold_shift_of_all_cells_V": {"mean": -0.396, "standard_error": 0.07, "cells": 127, "mean_from_the_stack_with_no_layer": -0.132}, "r2SCAN": {"vacuum_step_hafnia_less_silica_eV": -0.595, "slab_gap_eV": 4.044, "highest_filled_state_shares": {"O": 0.82, "Si": 0.0, "Hf": 0.06, "Gd": 0.11}, "lowest_empty_state_shares": {"O": 0.14, "Si": 0.0, "Hf": 0.79, "Gd": 0.07}, "threshold_shift_V": -0.925, "largest_force_left_eV_per_angstrom": 0.063, "dopants": {"Gd": {"effective_coordination_number": 5.25, "oxygen_bond_angstrom": 2.287, "share_of_its_oxygens_on_Si": 0.28, "share_of_its_oxygens_on_Hf": 0.81}}, "Si_O_Si_bridges": 43, "oxygens_on_one_Si": 10, "O_O_bonds": 0}, "structure_from_the_learned_potentials": {"cell_angstrom": [10.5, 10.5, 29.0], "elements": "O Si O Si O O O Si O O Si Si O O Si Si O Si O Si O O O O O O Si O O Si Si O Si O O O O O O O O O Si O Si Si Si Si O O O O O O O O Si Si O O O O Si Si O O Si O O O O Si O O Hf O Hf O O O O O O O Hf Hf O Hf O O O O O O O O O O O Hf O Hf O O O Hf Hf O Hf O Hf O O O O Hf O O O O O Hf Hf Hf O Hf O Hf O O O O O Hf Hf O Hf Hf Hf O Hf O Hf O Gd O O O Gd O Gd Gd Gd O O Gd O O Gd O Gd O O O", "tags": "10011010111001110001011000111001110010000001100101111000100010110011111012112111111111122212211122222221211122212221212122211111222121122221112211111111111111111111", "positions_angstrom": [[5.826, 1.309, 12.331], [8.084, 5.656, 6.493], [2.458, 1.23, 7.69], [0.859, 1.514, 11.834], [4.032, 6.168, 9.867], [4.621, 7.228, 5.398], [2.61, 3.045, 9.704], [8.967, 0.831, 7.078], [3.677, 6.792, 12.539], [6.072, 7.979, 10.375], [3.059, 3.354, 11.213], [7.81, 8.662, 6.695], [7.625, 8.585, 8.328], [8.392, 6.796, 10.375], [3.037, 6.317, 11.164], [6.608, 9.205, 9.435], [8.011, 5.58, 8.122], [2.859, 3.557, 5.66], [8.404, 7.239, 6.166], [6.789, 3.523, 16.033], [5.014, 1.647, 7.136], [9.811, 9.533, 17.37], [10.082, 2.505, 11.769], [6.356, 9.006, 6.063], [0.539, 3.223, 7.858], [4.599, 8.04, 7.862], [6.045, 2.465, 11.254], [9.343, 4.409, 10.16], [6.726, 5.983, 12.249], [5.016, 5.669, 5.812], [3.93, 6.607, 8.288], [7.358, 10.177, 10.527], [1.228, 7.387, 9.109], [2.46, 4.813, 11.65], [9.648, 1.973, 6.129], [4.716, 5.544, 7.39], [1.034, 0.784, 10.382], [10.43, 6.488, 8.846], [6.643, 5.344, 5.728], [5.637, 10.237, 8.651], [2.336, 6.854, 8.046], [2.965, 3.714, 7.272], [6.07, 1.26, 8.283], [7.44, 2.043, 15.974], [7.156, 7.181, 11.31], [10.417, 3.417, 6.339], [4.815, 8.59, 6.332], [9.913, 10.439, 13.959], [9.85, 0.458, 8.372], [9.759, 9.527, 10.789], [3.597, 5.372, 15.248], [2.269, 2.289, 12.148], [1.754, 7.158, 10.642], [3.967, 4.629, 5.065], [7.546, 1.38, 7.636], [0.984, 8.976, 8.937], [8.405, 9.694, 11.658], [3.644, 0.997, 6.547], [3.87, 9.921, 6.117], [9.304, 4.615, 6.108], [4.677, 3.468, 11.5], [1.226, 3.705, 5.357], [9.061, 5.776, 9.346], [9.031, 3.763, 11.634], [8.76, 9.914, 6.29], [3.258, 1.998, 5.301], [0.133, 10.196, 9.573], [7.869, 8.288, 12.32], [5.978, 2.141, 9.65], [9.341, 4.779, 12.858], [10.019, 8.885, 14.418], [2.073, 2.758, 8.224], [1.615, 3.338, 15.422], [3.143, 9.185, 22.113], [9.984, 2.277, 19.644], [9.861, 1.767, 17.707], [1.391, 8.07, 22.398], [4.381, 1.335, 15.783], [1.492, 7.815, 20.267], [10.22, 5.929, 15.464], [1.829, 7.312, 15.608], [6.969, 1.309, 18.612], [10.482, 6.919, 18.135], [2.779, 8.432, 17.915], [3.106, 9.009, 19.769], [2.995, 1.641, 19.7], [4.984, 8.429, 20.296], [10.142, 0.158, 23.501], [8.39, 4.255, 23.927], [4.889, 4.254, 23.935], [7.046, 9.302, 18.124], [8.393, 1.449, 23.876], [1.393, 9.509, 23.925], [4.78, 2.491, 20.185], [8.3, 3.031, 20.284], [2.461, 2.074, 17.758], [10.14, 9.185, 22.112], [8.39, 9.507, 23.927], [4.89, 6.698, 23.878], [3.142, 5.405, 23.503], [10.138, 1.408, 21.916], [3.143, 0.154, 23.504], [1.388, 6.699, 23.87], [0.671, 0.453, 13.05], [1.387, 1.45, 23.874], [0.842, 1.708, 16.324], [8.196, 0.436, 17.138], [6.304, 6.842, 14.782], [6.641, 0.156, 23.503], [3.144, 3.935, 22.112], [8.389, 2.819, 22.401], [8.185, 8.341, 20.282], [6.637, 3.936, 22.114], [3.143, 1.408, 21.921], [4.892, 9.506, 23.93], [3.518, 6.937, 16.733], [6.636, 6.659, 21.921], [7.17, 10.0, 15.601], [6.638, 9.187, 22.111], [1.389, 2.87, 20.259], [10.141, 6.657, 21.917], [8.39, 8.07, 22.401], [6.64, 5.404, 23.505], [6.52, 8.168, 16.307], [4.088, 0.102, 18.792], [10.496, 8.011, 16.194], [7.72, 5.211, 18.69], [9.181, 5.438, 17.436], [1.394, 4.257, 23.927], [3.142, 6.658, 21.92], [4.894, 1.449, 23.88], [8.993, 0.321, 19.774], [8.392, 6.696, 23.871], [3.567, 10.331, 16.801], [6.42, 3.528, 19.365], [10.142, 3.933, 22.112], [4.891, 8.068, 22.402], [1.393, 2.819, 22.4], [10.142, 5.405, 23.5], [1.745, 10.482, 16.092], [7.079, 10.224, 19.907], [5.423, 6.974, 17.54], [4.89, 2.818, 22.404], [6.64, 1.41, 21.92], [3.695, 3.488, 16.483], [4.536, 8.835, 15.928], [2.838, 5.393, 17.873], [10.341, 4.227, 18.58], [8.344, 6.202, 14.218], [8.431, 7.319, 16.378], [6.101, 1.1, 14.44], [5.094, 5.509, 13.578], [10.189, 8.951, 19.489], [7.465, 3.226, 11.597], [8.598, 0.145, 12.959], [6.422, 6.802, 19.556], [5.828, 3.646, 17.359], [9.766, 0.928, 15.232], [1.505, 5.352, 14.445], [5.384, 5.023, 19.911], [1.37, 5.594, 19.41], [1.704, 0.013, 19.87], [5.77, 3.571, 14.748], [7.974, 4.61, 15.907]]}, "structure_after_r2SCAN": {"cell_angstrom": [10.5, 10.5, 29.0], "elements": "O Si O Si O O O Si O O Si Si O O Si Si O Si O Si O O O O O O Si O O Si Si O Si O O O O O O O O O Si O Si Si Si Si O O O O O O O O Si Si O O O O Si Si O O Si O O O O Si O O Hf O Hf O O O O O O O Hf Hf O Hf O O O O O O O O O O O Hf O Hf O O O Hf Hf O Hf O Hf O O O O Hf O O O O O Hf Hf Hf O Hf O Hf O O O O O Hf Hf O Hf Hf Hf O Hf O Hf O Gd O O O Gd O Gd Gd Gd O O Gd O O Gd O Gd O O O", "tags": "10011010111001110001011000111001110010000001100101111000100010110011111012112111111111122212211122222221211122212221212122211111222121122221112211111111111111111111", "positions_angstrom": [[5.811, 1.305, 12.199], [8.084, 5.656, 6.493], [2.458, 1.23, 7.69], [0.864, 1.534, 11.818], [4.026, 6.161, 9.852], [4.621, 7.228, 5.398], [2.583, 3.098, 9.701], [8.967, 0.831, 7.078], [3.684, 6.973, 12.444], [6.045, 7.979, 10.334], [3.074, 3.386, 11.204], [7.81, 8.662, 6.695], [7.625, 8.585, 8.328], [8.402, 6.836, 10.337], [3.038, 6.375, 11.143], [6.6, 9.206, 9.419], [8.011, 5.58, 8.122], [2.859, 3.557, 5.66], [8.404, 7.239, 6.166], [6.683, 3.613, 15.867], [5.014, 1.647, 7.136], [9.676, 9.654, 17.196], [10.099, 2.539, 11.753], [6.356, 9.006, 6.063], [0.539, 3.223, 7.858], [4.599, 8.04, 7.862], [6.067, 2.51, 11.205], [9.335, 4.418, 10.142], [6.738, 5.969, 12.157], [5.016, 5.669, 5.812], [3.93, 6.607, 8.288], [7.357, 10.184, 10.48], [1.219, 7.39, 9.095], [2.529, 4.86, 11.697], [9.648, 1.973, 6.129], [4.716, 5.544, 7.39], [1.037, 0.805, 10.362], [10.43, 6.488, 8.846], [6.643, 5.344, 5.728], [5.637, 10.237, 8.651], [2.336, 6.854, 8.046], [2.965, 3.714, 7.272], [6.07, 1.26, 8.283], [7.326, 2.132, 15.833], [7.143, 7.188, 11.247], [10.417, 3.417, 6.339], [4.815, 8.59, 6.332], [9.839, 10.489, 13.888], [9.85, 0.458, 8.372], [9.758, 9.52, 10.762], [3.446, 5.492, 15.09], [2.277, 2.314, 12.124], [1.717, 7.14, 10.624], [3.967, 4.629, 5.065], [7.546, 1.38, 7.636], [0.984, 8.976, 8.937], [8.396, 9.706, 11.609], [3.644, 0.997, 6.547], [3.87, 9.921, 6.117], [9.304, 4.615, 6.108], [4.694, 3.503, 11.439], [1.226, 3.705, 5.357], [9.063, 5.783, 9.34], [9.053, 3.797, 11.634], [8.76, 9.914, 6.29], [3.258, 1.998, 5.301], [0.139, 10.202, 9.568], [7.852, 8.295, 12.267], [6.005, 2.195, 9.602], [9.422, 4.854, 12.811], [9.889, 8.921, 14.311], [2.073, 2.758, 8.224], [1.452, 3.432, 15.248], [2.978, 9.35, 21.889], [9.826, 2.426, 19.449], [9.715, 1.901, 17.528], [1.226, 8.236, 22.175], [4.216, 1.454, 15.674], [1.36, 7.963, 20.074], [10.103, 6.045, 15.392], [1.688, 7.433, 15.423], [6.759, 1.439, 18.438], [10.329, 7.033, 17.99], [2.641, 8.575, 17.713], [2.943, 9.155, 19.571], [2.834, 1.776, 19.517], [4.825, 8.612, 20.091], [9.977, 0.323, 23.278], [8.225, 4.42, 23.704], [4.724, 4.42, 23.711], [6.867, 9.429, 17.94], [8.228, 1.614, 23.653], [1.229, 9.674, 23.702], [4.603, 2.64, 19.974], [8.148, 3.17, 20.08], [2.271, 2.201, 17.592], [9.976, 9.35, 21.888], [8.225, 9.672, 23.704], [4.726, 6.863, 23.654], [2.978, 5.57, 23.28], [9.973, 1.573, 21.693], [2.978, 0.319, 23.28], [1.223, 6.864, 23.647], [0.645, 0.466, 13.013], [1.222, 1.616, 23.65], [0.711, 1.825, 16.185], [8.082, 0.558, 17.006], [6.204, 6.993, 14.604], [6.477, 0.321, 23.28], [2.979, 4.1, 21.889], [8.225, 2.985, 22.178], [8.011, 8.512, 20.094], [6.472, 4.101, 21.89], [2.978, 1.573, 21.698], [4.727, 9.671, 23.707], [3.359, 7.058, 16.535], [6.471, 6.824, 21.698], [7.11, 10.085, 15.45], [6.474, 9.352, 21.888], [1.241, 3.019, 20.06], [9.976, 6.822, 21.694], [8.225, 8.236, 22.178], [6.475, 5.569, 23.282], [6.385, 8.302, 16.135], [3.918, 0.242, 18.619], [10.392, 8.103, 16.106], [7.572, 5.307, 18.504], [9.035, 5.557, 17.268], [1.229, 4.422, 23.704], [2.978, 6.823, 21.696], [4.73, 1.614, 23.656], [8.786, 0.489, 19.508], [8.228, 6.861, 23.648], [3.407, 10.434, 16.64], [6.275, 3.655, 19.175], [9.977, 4.098, 21.888], [4.726, 8.233, 22.179], [1.228, 2.984, 22.176], [9.977, 5.57, 23.277], [1.598, 10.596, 15.931], [6.867, 10.361, 19.702], [5.256, 7.099, 17.312], [4.725, 2.983, 22.18], [6.475, 1.575, 21.696], [3.569, 3.608, 16.334], [4.42, 9.004, 15.728], [2.672, 5.562, 17.693], [10.168, 4.334, 18.405], [8.289, 6.409, 14.069], [8.286, 7.434, 16.26], [5.933, 1.124, 14.342], [5.018, 5.569, 13.472], [10.028, 9.105, 19.331], [7.484, 3.258, 11.596], [8.559, 0.204, 12.859], [6.27, 6.935, 19.335], [5.723, 3.768, 17.187], [9.649, 1.013, 15.115], [1.318, 5.416, 14.249], [5.214, 5.145, 19.699], [1.234, 5.69, 19.296], [1.549, 0.154, 19.692], [5.638, 3.625, 14.604], [7.854, 4.716, 15.733]]}, "run_times": ["melt and quench of 2 cells with the learned potential PET-MAD, 64 runs (164 atoms): 2,354 to 4,982 s each on 4 vCPUs (AMD EPYC, Intel Xeon).", "r²SCAN relaxation in VASP, 128 runs (164 atoms): 1,077 to 14,718 s each on 16 vCPUs (AMD EPYC, Intel Xeon).", "HSE06 single point in VASP, 4 runs (164 atoms): 1,086 to 1,858 s each on 16 vCPUs (AMD EPYC)."]}